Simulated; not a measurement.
{"formula": "LiVCoAl", "space_group": "F-43m", "property": "spin–orbit splittings at the band edges", "method": {"name": "r²SCAN with spin–orbit coupling", "program": "dft", "known_error": "In our tests on 11 semiconductors with no atom heavier than tellurium, r²SCAN's split-off energies were typically 5% under the measured ones (in Carrier and Wei, arXiv:cond-mat/0403409), while its gaps are usually too narrow, and its spin splittings have had only one test against measurement (Sakano et al., arXiv:1205.3005)."}, "notes": ["The bands, and so the gap, were made self-consistent with spin–orbit coupling, with no atom moved.", "The remaining notes are on the crystal's structure and ground state.", "r²SCAN puts the magnetic metals Cr, Fe and Co too low in energy beside many of their compounds, so one that has been made can seem unstable, most of all where that element is among its competing phases.", "In an intermetallic compound, boride, carbide or silicide of a transition metal, the gap in r²SCAN can be too wide as well as too narrow."], "values": {"r²SCAN_gap_without_the_coupling_eV": 0.46, "r²SCAN_gap_with_the_coupling_eV": 0.46, "valence_top_at": "W", "conduction_bottom_at": "X", "valence_spin_splitting_meV": 2, "conduction_spin_splitting_meV": 0, "conduction_spin_splitting_coefficient_α_eV_Å": "under 0.05"}, "structure": {"cell": {"a": 5.724}, "sites": [["Li", "4a", 0, 0, 0], ["V", "4c", 0.25, 0.25, 0.25], ["Co", "4b", 0.5, 0.5, 0.5], ["Al", "4d", 0.75, 0.75, 0.75]], "relaxed_in": "r²SCAN", "starting_structure": "a calculated one from the Alexandria database"}, "ground_state": {"method": "r²SCAN", "program": "dft", "energy_above_hull_meV_per_atom": 84, "magnetic_order": "none"}, "notes_on_the_results": {"notes": ["Without the coupling, neither edge is a threefold level that lies clear of the other bands, so no split-off energy is given.", "Spins at the valence edge: the band's two branches lie 2.4 meV apart. The edge is a valley away from the k-points at which time reversal makes them meet, so it has no linear coefficient. Of such points the band comes nearest to the edge at L, 268 meV lower, near which its branches part by 2αk, with α of 0.05 eV Å across [1 1 1] and next to nothing along it.", "Spins at the conduction edge: the band's two branches lie within 1 meV of each other. Near X they have no splitting that is linear in k, or one with a coefficient under 0.05 eV Å. The fit gives about 0.015, which is too small to be resolved here."]}, "run_times": {"this_property": ["r²SCAN+SOC single point with band energies (4 atoms, 7×7×7 k-mesh, with a search for the band edges over many further k-points): 10 s on 4 vCPUs (Intel Xeon)."]}}